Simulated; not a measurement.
{"material": "amorphous Ga₀.₈Al₀.₂O₁.₅ on GaAs", "family": "amorphous insulators on silicon, germanium and other cubic channels", "design": {"channel": "GaAs", "host": "Ga", "guest": "Al", "share": 0.2, "nitrogen": 0}, "what": "one periodic stack of amorphous Ga₀.₈Al₀.₂O₁.₅ and GaAs(001), with two interfaces", "formula": "Al12Ga96As40O102", "method": "A stack is periodic, with two abrupt interfaces on GaAs(001), and has no native oxide, interlayer, hydrogen or fixed charge. Both of the channel's faces end in Ga. The insulator has just enough extra anions to take the electrons of the faces' cut bonds. The insulator was melted and quenched between the faces by the learned potential PET-MAD, with every mass set to 25 u, under restraints that keep the channel whole, its back bonds free of anions, the anions apart and the film unpolarised. Then r²SCAN relaxed it for up to about eight steps at one k-point, with the channel's inner planes held, and lined up the two sides by the potentials at their atoms. The insulator's edges are medians over 6 cells of the glass alone, which PET-MAD quenched and r²SCAN relaxed. They are from PBE0 with 1/ε∞ of exact exchange, in one snapshot of PET-MAD's zero-point and 300 K vibrations. The channel's edges are HSE06's at r²SCAN's lattice, with the valence edge raised as spin–orbit coupling raises r²SCAN's. The code is our DFT code, but for the channel's lattice and spin–orbit shift and the glass's ε∞, which are VASP's.", "check_against_measurements": {"summary": "This method failed its check, against internal photoemission from one group on 12 channels and photoemission from seven groups on silicon. Between channels, a change in the insulator's conduction edge over the channel's valence edge was 0.68 eV off (root mean square), where 0.5 was allowed and predicting no change gives 0.70. A change of insulator was 0.69 eV off for electrons, against 0.64, and 0.87 for holes, against 0.92. Without silica, both were about twice as far off as predicting no change. Against internal photoemission, the conduction edges of insulators other than silica lay 0.5 eV too low on silicon, on average, and 0.5 eV too high on germanium. Barriers for holes were 0.7 eV too high on average, and Al₂O₃'s and HfO₂'s on silicon 0.9 to 2.3 eV too high. Nine of the alloy channels weren't compared, SiGe among them. The channel's gap, which the barrier for electrons subtracts, is unchecked, as are the density, the permittivity and the bonds.", "properties": {}}, "caveats": ["The potential feels no long-range field, and it sets where the ions near the interface end up, and so the interface's dipole. Melting eight pairs again in r²SCAN moved their mean barriers by up to 0.7 eV, and the standard errors leave that out.", "A stack has a gap if r²SCAN gives it over 0.3 eV at its one k-point. The others are averaged in, and the mean is unsound if they are the majority.", "By our own rule, a cell is partly crystallised if its cations' strongest Bragg peak is over half a perfect crystal's. Glassy ones have 0.15 to 0.4 of it, and some lie between.", "The hybrid's gaps of these glasses can miss those of real films by about 2 eV either way. Silica's is 9.9 eV against a measured 8.9 (Afanas'ev and Stesmans, 2000)."], "this_stack": {"electron_barrier_ev": 0.032, "hole_barrier_ev": 3.749, "r2scan_gap_at_one_k_point_ev": 1.19}, "mean_of_all_stacks": {"electron_barrier_ev": 0.15, "hole_barrier_ev": 3.63, "percent_with_a_gap": 100.0}, "partly_crystallised": false, "strongest_bragg_peak_of_the_cations": 0.235, "mean_atom_of_the_channel_faces": {"bonds_to_insulator_anions": 2.0, "bonds_to_insulator_cations": 0.125, "bonds_along_the_face": 0.0, "share_with_under_four_bonds": 0.062}, "largest_force_left_ev_angstrom": 0.052, "quench_ps": 14.4, "structure_from_learned_potential": {"lattice_angstrom": [[11.336, 0.0, 0.0], [0.0, 11.336, 0.0], [0.0, 0.0, 31.58]], "sites_fractional": [["Ga", 0.9841, 0.0006, 0.4407], ["Ga", 0.2093, 0.2001, 0.4598], ["Ga", 0.9972, 0.4706, 0.4521], ["Ga", 0.254, 0.8248, 0.4619], ["Ga", 0.4846, 0.9958, 0.4479], ["Ga", 0.7745, 0.2924, 0.4417], ["Ga", 0.4812, 0.51, 0.4519], ["Ga", 0.78, 0.7796, 0.4444], ["As", 0.1279, 0.3567, 0.4076], ["As", 0.3672, 0.131, 0.407], ["As", 0.1276, 0.8853, 0.4025], ["As", 0.3617, 0.6477, 0.4102], ["As", 0.6168, 0.3908, 0.4045], ["As", 0.866, 0.1342, 0.3994], ["As", 0.6237, 0.8776, 0.4038], ["As", 0.8841, 0.6209, 0.4075], ["Ga", 0.0026, 0.2504, 0.358], ["Ga", 0.2554, 0.0051, 0.3584], ["Ga", 0.0035, 0.7474, 0.3602], ["Ga", 0.2528, 0.504, 0.364], ["Ga", 0.5007, 0.254, 0.3608], ["Ga", 0.7451, 0.001, 0.3576], ["Ga", 0.4952, 0.7469, 0.3608], ["Ga", 0.7503, 0.5043, 0.3599], ["As", 0.125, 0.125, 0.3141], ["As", 0.375, 0.375, 0.3141], ["As", 0.125, 0.625, 0.3141], ["As", 0.375, 0.875, 0.3141], ["As", 0.625, 0.125, 0.3141], ["As", 0.875, 0.375, 0.3141], ["As", 0.625, 0.625, 0.3141], ["As", 0.875, 0.875, 0.3141], ["Ga", 0.0, 0.0, 0.2692], ["Ga", 0.25, 0.25, 0.2692], ["Ga", 0.0, 0.5, 0.2692], ["Ga", 0.25, 0.75, 0.2692], ["Ga", 0.5, 0.0, 0.2692], ["Ga", 0.75, 0.25, 0.2692], ["Ga", 0.5, 0.5, 0.2692], ["Ga", 0.75, 0.75, 0.2692], ["As", 0.125, 0.375, 0.2244], ["As", 0.375, 0.125, 0.2244], ["As", 0.125, 0.875, 0.2244], ["As", 0.375, 0.625, 0.2244], ["As", 0.625, 0.375, 0.2244], ["As", 0.875, 0.125, 0.2244], ["As", 0.625, 0.875, 0.2244], ["As", 0.875, 0.625, 0.2244], ["Ga", 0.0, 0.25, 0.1795], ["Ga", 0.25, 0.0, 0.1795], ["Ga", 0.0, 0.75, 0.1795], ["Ga", 0.25, 0.5, 0.1795], ["Ga", 0.5, 0.25, 0.1795], ["Ga", 0.75, 0.0, 0.1795], ["Ga", 0.5, 0.75, 0.1795], ["Ga", 0.75, 0.5, 0.1795], ["As", 0.125, 0.125, 0.1346], ["As", 0.375, 0.375, 0.1346], ["As", 0.125, 0.625, 0.1346], ["As", 0.375, 0.875, 0.1346], ["As", 0.625, 0.125, 0.1346], ["As", 0.875, 0.375, 0.1346], ["As", 0.625, 0.625, 0.1346], ["As", 0.875, 0.875, 0.1346], ["Ga", 0.0103, 0.9949, 0.0886], ["Ga", 0.254, 0.2437, 0.0911], ["Ga", 0.0041, 0.4975, 0.0904], ["Ga", 0.2562, 0.7414, 0.0873], ["Ga", 0.5114, 0.9927, 0.0903], ["Ga", 0.7475, 0.2506, 0.0877], ["Ga", 0.5102, 0.497, 0.0881], ["Ga", 0.7524, 0.7471, 0.0879], ["As", 0.1326, 0.3715, 0.0481], ["As", 0.3904, 0.1252, 0.0488], ["As", 0.1352, 0.8681, 0.0402], ["As", 0.3897, 0.6181, 0.0432], ["As", 0.6317, 0.3771, 0.0369], ["As", 0.8862, 0.1284, 0.0467], ["As", 0.6369, 0.8783, 0.0417], ["As", 0.883, 0.6189, 0.0443], ["Ga", 0.0007, 0.2633, 0.0021], ["Ga", 0.2984, 0.9757, 0.0055], ["Ga", 0.988, 0.7542, 0.9975], ["Ga", 0.2678, 0.4781, 0.002], ["Ga", 0.4834, 0.259, 0.9958], ["Ga", 0.7965, 0.9837, 0.0009], ["Ga", 0.5115, 0.7489, 0.9978], ["Ga", 0.7929, 0.4796, 0.994], ["O", 0.1177, 0.5176, 0.4894], ["Ga", 0.2064, 0.3483, 0.7827], ["O", 0.5813, 0.9666, 0.9169], ["Ga", 0.3142, 0.1646, 0.7319], ["O", 0.0936, 0.9277, 0.8249], ["Ga", 0.3542, 0.7154, 0.8798], ["O", 0.0665, 0.3566, 0.755], ["O", 0.2607, 0.9991, 0.6512], ["O", 0.95, 0.2515, 0.5531], ["O", 0.7129, 0.1377, 0.7018], ["O", 0.997, 0.6976, 0.9423], ["O", 0.6374, 0.3488, 0.728], ["O", 0.1401, 0.8104, 0.507], ["O", 0.1954, 0.201, 0.8092], ["Ga", 0.6541, 0.2201, 0.6177], ["O", 0.9001, 0.8788, 0.4673], ["Ga", 0.2636, 0.6144, 0.7927], ["Al", 0.2738, 0.4717, 0.5113], ["O", 0.9459, 0.7342, 0.8512], ["O", 0.6091, 0.936, 0.8324], ["Ga", 0.4998, 0.4052, 0.7539], ["Al", 0.211, 0.3701, 0.6079], ["O", 0.5578, 0.0463, 0.4981], ["O", 0.2637, 0.2027, 0.5129], ["Ga", 0.1056, 0.8532, 0.5687], ["O", 0.6556, 0.9568, 0.5623], ["Ga", 0.6814, 0.6334, 0.9166], ["Ga", 0.8489, 0.2179, 0.8433], ["Ga", 0.6077, 0.6899, 0.5249], ["O", 0.2396, 0.4208, 0.5595], ["Ga", 0.6932, 0.4101, 0.6761], ["O", 0.6661, 0.7138, 0.8058], ["O", 0.8501, 0.0436, 0.5239], ["O", 0.5963, 0.6505, 0.9648], ["O", 0.5587, 0.4748, 0.8003], ["O", 0.3106, 0.0684, 0.9535], ["Ga", 0.9708, 0.0754, 0.9272], ["Ga", 0.4209, 0.967, 0.928], ["Ga", 0.857, 0.1296, 0.6712], ["O", 0.7099, 0.1407, 0.8667], ["Al", 0.9179, 0.8726, 0.6284], ["O", 0.1558, 0.1638, 0.7128], ["O", 0.5832, 0.077, 0.6305], ["Ga", 0.1488, 0.1238, 0.6541], ["Ga", 0.1402, 0.6282, 0.9254], ["O", 0.2312, 0.4697, 0.8202], ["Ga", 0.2291, 0.4453, 0.8792], ["O", 0.8747, 0.3902, 0.4786], ["O", 0.5301, 0.7267, 0.8812], ["O", 0.3117, 0.5658, 0.9035], ["O", 0.2356, 0.8201, 0.7047], ["O", 0.3897, 0.6692, 0.8224], ["O", 0.183, 0.7387, 0.883], ["O", 0.0645, 0.1089, 0.4756], ["O", 0.5568, 0.1904, 0.9517], ["O", 0.6341, 0.8129, 0.6431], ["O", 0.7468, 0.2905, 0.8035], ["Al", 0.0235, 0.7942, 0.8099], ["O", 0.3044, 0.4236, 0.6485], ["O", 0.6918, 0.9082, 0.7359], ["O", 0.6795, 0.546, 0.642], ["Ga", 0.0083, 0.1876, 0.7444], ["O", 0.3309, 0.3279, 0.9771], ["Ga", 0.1328, 0.6522, 0.5195], ["O", 0.3439, 0.8841, 0.8868], ["O", 0.4591, 0.4609, 0.7018], ["Ga", 0.2567, 0.118, 0.5605], ["O", 0.8024, 0.537, 0.9384], ["Ga", 0.9296, 0.4415, 0.7399], ["Ga", 0.5903, 0.7668, 0.7004], ["Ga", 0.4167, 0.0574, 0.6417], ["O", 0.2974, 0.6294, 0.5225], ["O", 0.8403, 0.5187, 0.786], ["Ga", 0.346, 0.5714, 0.6797], ["Ga", 0.0004, 0.1101, 0.5306], ["O", 0.2679, 0.5786, 0.7344], ["O", 0.1167, 0.024, 0.5594], ["O", 0.3532, 0.0319, 0.7599], ["Al", 0.6703, 0.9497, 0.618], ["O", 0.3955, 0.0411, 0.5782], ["Ga", 0.6059, 0.8505, 0.7843], ["Ga", 0.0633, 0.5875, 0.6212], ["O", 0.9973, 0.1755, 0.642], ["O", 0.9929, 0.6049, 0.7197], ["O", 0.4057, 0.8701, 0.9771], ["Ga", 0.1717, 0.9048, 0.8798], ["Ga", 0.5876, 0.1035, 0.8287], ["Al", 0.7821, 0.5589, 0.5986], ["O", 0.855, 0.3737, 0.8675], ["Ga", 0.9195, 0.7945, 0.9036], ["O", 0.0801, 0.1754, 0.9591], ["O", 0.3556, 0.309, 0.7591], ["O", 0.9083, 0.3669, 0.9701], ["O", 0.3751, 0.9157, 0.4823], ["Ga", 0.3622, 0.8999, 0.728], ["O", 0.8866, 0.8071, 0.6787], ["Ga", 0.549, 0.6139, 0.8319], ["Ga", 0.5967, 0.0418, 0.7198], ["O", 0.5851, 0.5748, 0.4883], ["Ga", 0.8568, 0.6392, 0.685], ["O", 0.6637, 0.5405, 0.8667], ["O", 0.8735, 0.2735, 0.7301], ["Al", 0.8168, 0.3227, 0.5309], ["Ga", 0.304, 0.1687, 0.852], ["Ga", 0.1393, 0.6786, 0.7206], ["Ga", 0.7982, 0.6717, 0.7745], ["Ga", 0.7429, 0.4422, 0.8279], ["Ga", 0.5659, 0.6583, 0.6225], ["Al", 0.2142, 0.8369, 0.6473], ["O", 0.1798, 0.6544, 0.6578], ["O", 0.2232, 0.2122, 0.6099], ["O", 0.6832, 0.6572, 0.5747], ["O", 0.1936, 0.0707, 0.8774], ["O", 0.8845, 0.8672, 0.9799], ["Ga", 0.6671, 0.1127, 0.9227], ["Ga", 0.4884, 0.9497, 0.5398], ["Ga", 0.8625, 0.9019, 0.7259], ["O", 0.9021, 0.8045, 0.7712], ["Ga", 0.9372, 0.3138, 0.6092], ["O", 0.5669, 0.3358, 0.6412], ["Ga", 0.8343, 0.8821, 0.5252], ["O", 0.6102, 0.1279, 0.7713], ["Ga", 0.0732, 0.0924, 0.8342], ["O", 0.4559, 0.1403, 0.8565], ["O", 0.8116, 0.0762, 0.9487], ["O", 0.8323, 0.4318, 0.5731], ["Ga", 0.6931, 0.1031, 0.526], ["O", 0.2655, 0.8093, 0.5929], ["O", 0.1773, 0.5916, 0.9794], ["O", 0.797, 0.2756, 0.6425], ["O", 0.9548, 0.1439, 0.7981], ["O", 0.9242, 0.8493, 0.5715], ["O", 0.8152, 0.9942, 0.6338], ["O", 0.4665, 0.686, 0.6736], ["O", 0.7517, 0.7844, 0.9017], ["O", 0.1362, 0.7126, 0.7823], ["O", 0.4829, 0.7874, 0.5451], ["O", 0.4324, 0.6056, 0.598], ["O", 0.4779, 0.9657, 0.6895], ["Al", 0.4293, 0.344, 0.6659], ["O", 0.8369, 0.4739, 0.6928], ["O", 0.0231, 0.9277, 0.9113], ["O", 0.9027, 0.6248, 0.627], ["Al", 0.7267, 0.2362, 0.7498], ["O", 0.7338, 0.2338, 0.4923], ["O", 0.4867, 0.804, 0.7489], ["Al", 0.3601, 0.7052, 0.5666], ["O", 0.7257, 0.782, 0.5007], ["O", 0.9671, 0.1535, 0.8768], ["Ga", 0.9223, 0.4398, 0.915], ["O", 0.3661, 0.4168, 0.4737], ["O", 0.7009, 0.2276, 0.5641], ["O", 0.0716, 0.8768, 0.6301], ["O", 0.0633, 0.4203, 0.6215], ["Al", 0.6244, 0.8535, 0.881], ["O", 0.3952, 0.1946, 0.6793], ["O", 0.7226, 0.677, 0.7205], ["O", 0.2643, 0.2908, 0.8919], ["O", 0.0782, 0.6725, 0.5722], ["O", 0.0785, 0.4821, 0.9023], ["Ga", 0.2401, 0.2155, 0.9442], ["O", 0.9375, 0.0419, 0.7146]]}, "structure_after_r2scan": {"lattice_angstrom": [[11.336, 0.0, 0.0], [0.0, 11.336, 0.0], [0.0, 0.0, 31.58]], "sites_fractional": [["Ga", 0.9786, 0.9984, 0.4402], ["Ga", 0.2031, 0.1982, 0.4595], ["Ga", 0.989, 0.4683, 0.4513], ["Ga", 0.2485, 0.8203, 0.4617], ["Ga", 0.478, 0.9938, 0.4471], ["Ga", 0.7682, 0.2902, 0.4413], ["Ga", 0.4743, 0.5063, 0.4524], ["Ga", 0.7731, 0.7769, 0.4438], ["As", 0.123, 0.3547, 0.4079], ["As", 0.3625, 0.1309, 0.4068], ["As", 0.1238, 0.8843, 0.4026], ["As", 0.3576, 0.6469, 0.4108], ["As", 0.6121, 0.3902, 0.4045], ["As", 0.8612, 0.1332, 0.3996], ["As", 0.6187, 0.8766, 0.4037], ["As", 0.8798, 0.6199, 0.4075], ["Ga", 0.9998, 0.2479, 0.3579], ["Ga", 0.2534, 0.0036, 0.3582], ["Ga", 0.001, 0.7458, 0.3601], ["Ga", 0.2498, 0.5023, 0.3642], ["Ga", 0.4989, 0.252, 0.3605], ["Ga", 0.7427, 0.9987, 0.3575], ["Ga", 0.4923, 0.7444, 0.3605], ["Ga", 0.7479, 0.5022, 0.3597], ["As", 0.125, 0.125, 0.3141], ["As", 0.375, 0.375, 0.3141], ["As", 0.125, 0.625, 0.3141], ["As", 0.375, 0.875, 0.3141], ["As", 0.625, 0.125, 0.3141], ["As", 0.875, 0.375, 0.3141], ["As", 0.625, 0.625, 0.3141], ["As", 0.875, 0.875, 0.3141], ["Ga", 0.0, 0.0, 0.2692], ["Ga", 0.25, 0.25, 0.2692], ["Ga", 0.0, 0.5, 0.2692], ["Ga", 0.25, 0.75, 0.2692], ["Ga", 0.5, 0.0, 0.2692], ["Ga", 0.75, 0.25, 0.2692], ["Ga", 0.5, 0.5, 0.2692], ["Ga", 0.75, 0.75, 0.2692], ["As", 0.125, 0.375, 0.2244], ["As", 0.375, 0.125, 0.2244], ["As", 0.125, 0.875, 0.2244], ["As", 0.375, 0.625, 0.2244], ["As", 0.625, 0.375, 0.2244], ["As", 0.875, 0.125, 0.2244], ["As", 0.625, 0.875, 0.2244], ["As", 0.875, 0.625, 0.2244], ["Ga", 0.0, 0.25, 0.1795], ["Ga", 0.25, 0.0, 0.1795], ["Ga", 0.0, 0.75, 0.1795], ["Ga", 0.25, 0.5, 0.1795], ["Ga", 0.5, 0.25, 0.1795], ["Ga", 0.75, 0.0, 0.1795], ["Ga", 0.5, 0.75, 0.1795], ["Ga", 0.75, 0.5, 0.1795], ["As", 0.125, 0.125, 0.1346], ["As", 0.375, 0.375, 0.1346], ["As", 0.125, 0.625, 0.1346], ["As", 0.375, 0.875, 0.1346], ["As", 0.625, 0.125, 0.1346], ["As", 0.875, 0.375, 0.1346], ["As", 0.625, 0.625, 0.1346], ["As", 0.875, 0.875, 0.1346], ["Ga", 0.0079, 0.9958, 0.0888], ["Ga", 0.2519, 0.2454, 0.0912], ["Ga", 0.002, 0.4986, 0.0903], ["Ga", 0.2529, 0.7435, 0.0876], ["Ga", 0.5087, 0.9948, 0.0903], ["Ga", 0.7453, 0.2515, 0.088], ["Ga", 0.5077, 0.4978, 0.0882], ["Ga", 0.7502, 0.7479, 0.0881], ["As", 0.1268, 0.37, 0.0475], ["As", 0.385, 0.125, 0.0484], ["As", 0.1277, 0.8667, 0.0399], ["As", 0.3826, 0.6172, 0.0436], ["As", 0.6254, 0.3746, 0.0371], ["As", 0.8801, 0.1261, 0.0465], ["As", 0.6304, 0.8764, 0.0415], ["As", 0.8766, 0.6168, 0.0441], ["Ga", 0.9927, 0.2615, 0.0024], ["Ga", 0.2892, 0.9758, 0.0062], ["Ga", 0.9792, 0.7523, 0.9973], ["Ga", 0.2596, 0.4798, 0.0019], ["Ga", 0.4747, 0.2584, 0.9954], ["Ga", 0.7873, 0.9811, 0.001], ["Ga", 0.5013, 0.7478, 0.9983], ["Ga", 0.7838, 0.4768, 0.9947], ["O", 0.1083, 0.5173, 0.4888], ["Ga", 0.189, 0.3456, 0.7824], ["O", 0.5667, 0.9642, 0.9166], ["Ga", 0.2962, 0.1624, 0.7313], ["O", 0.0766, 0.9249, 0.8244], ["Ga", 0.3386, 0.7126, 0.8791], ["O", 0.0501, 0.3539, 0.7544], ["O", 0.2451, 0.9979, 0.6513], ["O", 0.9378, 0.2483, 0.5529], ["O", 0.6973, 0.1349, 0.702], ["O", 0.9836, 0.6935, 0.942], ["O", 0.6203, 0.3456, 0.7277], ["O", 0.1326, 0.8094, 0.5074], ["O", 0.1786, 0.1994, 0.8094], ["Ga", 0.6377, 0.2175, 0.6165], ["O", 0.894, 0.8754, 0.4669], ["Ga", 0.2464, 0.6117, 0.7922], ["Al", 0.2626, 0.4701, 0.5107], ["O", 0.9286, 0.7337, 0.8515], ["O", 0.5953, 0.9325, 0.8324], ["Ga", 0.482, 0.4024, 0.7532], ["Al", 0.1946, 0.3666, 0.6067], ["O", 0.5472, 0.0456, 0.4976], ["O", 0.2585, 0.1963, 0.5127], ["Ga", 0.0927, 0.8505, 0.5687], ["O", 0.6401, 0.9555, 0.5623], ["Ga", 0.6676, 0.6289, 0.9166], ["Ga", 0.8338, 0.2151, 0.8436], ["Ga", 0.5975, 0.6892, 0.5246], ["O", 0.2248, 0.4159, 0.5584], ["Ga", 0.6775, 0.4054, 0.6756], ["O", 0.6492, 0.7097, 0.8046], ["O", 0.8388, 0.0404, 0.5236], ["O", 0.5785, 0.6483, 0.9634], ["O", 0.5403, 0.4724, 0.7994], ["O", 0.3002, 0.0682, 0.9535], ["Ga", 0.9595, 0.0735, 0.9278], ["Ga", 0.4066, 0.9635, 0.9283], ["Ga", 0.8398, 0.1262, 0.6707], ["O", 0.6961, 0.1361, 0.8664], ["Al", 0.9038, 0.8712, 0.6282], ["O", 0.1377, 0.1612, 0.7122], ["O", 0.5682, 0.0748, 0.6311], ["Ga", 0.1324, 0.1219, 0.6535], ["Ga", 0.1266, 0.6253, 0.9249], ["O", 0.213, 0.4672, 0.8197], ["Ga", 0.2139, 0.4417, 0.8788], ["O", 0.8669, 0.3881, 0.4784], ["O", 0.5137, 0.7242, 0.8799], ["O", 0.2971, 0.5625, 0.9024], ["O", 0.2211, 0.8171, 0.7041], ["O", 0.3729, 0.6656, 0.8218], ["O", 0.1669, 0.7349, 0.8816], ["O", 0.0563, 0.1081, 0.4757], ["O", 0.5479, 0.1928, 0.9506], ["O", 0.6166, 0.8111, 0.6432], ["O", 0.7305, 0.2879, 0.8037], ["Al", 0.0069, 0.791, 0.8098], ["O", 0.2877, 0.4209, 0.6472], ["O", 0.6763, 0.9049, 0.7356], ["O", 0.6644, 0.5418, 0.6418], ["Ga", 0.9908, 0.1848, 0.7442], ["O", 0.3222, 0.3279, 0.9768], ["Ga", 0.1222, 0.6511, 0.5191], ["O", 0.328, 0.8803, 0.8874], ["O", 0.4408, 0.4571, 0.7011], ["Ga", 0.2436, 0.1133, 0.5601], ["O", 0.788, 0.5329, 0.9385], ["Ga", 0.9131, 0.4384, 0.7398], ["Ga", 0.5744, 0.7628, 0.7003], ["Ga", 0.4014, 0.0554, 0.6414], ["O", 0.2862, 0.6269, 0.5231], ["O", 0.8241, 0.5153, 0.7859], ["Ga", 0.3287, 0.5682, 0.6785], ["Ga", 0.9886, 0.108, 0.5297], ["O", 0.2514, 0.5752, 0.734], ["O", 0.103, 0.0211, 0.5596], ["O", 0.3332, 0.0298, 0.7594], ["Al", 0.6541, 0.9472, 0.6176], ["O", 0.3817, 0.0363, 0.5784], ["Ga", 0.591, 0.848, 0.7843], ["Ga", 0.0487, 0.5837, 0.6203], ["O", 0.9804, 0.1724, 0.6418], ["O", 0.9764, 0.6018, 0.7198], ["O", 0.3952, 0.8701, 0.978], ["Ga", 0.1562, 0.901, 0.8793], ["Ga", 0.5729, 0.1, 0.8289], ["Al", 0.767, 0.5554, 0.5983], ["O", 0.8414, 0.3708, 0.8676], ["Ga", 0.9043, 0.7924, 0.9045], ["O", 0.0698, 0.1747, 0.9586], ["O", 0.3377, 0.3061, 0.7585], ["O", 0.8991, 0.3657, 0.9707], ["O", 0.3697, 0.912, 0.4821], ["Ga", 0.3462, 0.8976, 0.7281], ["O", 0.8711, 0.8041, 0.6782], ["Ga", 0.5327, 0.6105, 0.8313], ["Ga", 0.5814, 0.0386, 0.7196], ["O", 0.5766, 0.5693, 0.4899], ["Ga", 0.8417, 0.6353, 0.6845], ["O", 0.6485, 0.5378, 0.8661], ["O", 0.8563, 0.271, 0.7304], ["Al", 0.8063, 0.3206, 0.53], ["Ga", 0.2881, 0.1662, 0.8519], ["Ga", 0.1232, 0.6748, 0.72], ["Ga", 0.7821, 0.6681, 0.7741], ["Ga", 0.7294, 0.439, 0.8285], ["Ga", 0.5512, 0.6551, 0.6224], ["Al", 0.2003, 0.8373, 0.6472], ["O", 0.1637, 0.6489, 0.6579], ["O", 0.2069, 0.2089, 0.6093], ["O", 0.6692, 0.6556, 0.5752], ["O", 0.179, 0.0663, 0.8764], ["O", 0.8751, 0.8649, 0.9793], ["Ga", 0.6551, 0.1088, 0.9229], ["Ga", 0.4754, 0.9475, 0.5384], ["Ga", 0.8468, 0.898, 0.7255], ["O", 0.8854, 0.8011, 0.7711], ["Ga", 0.921, 0.3105, 0.6085], ["O", 0.55, 0.332, 0.6407], ["Ga", 0.8271, 0.8788, 0.5237], ["O", 0.5945, 0.124, 0.7713], ["Ga", 0.0572, 0.0892, 0.8342], ["O", 0.4398, 0.1367, 0.8557], ["O", 0.8, 0.0737, 0.9485], ["O", 0.8179, 0.4283, 0.5729], ["Ga", 0.6819, 0.1006, 0.5253], ["O", 0.2531, 0.8059, 0.5938], ["O", 0.1698, 0.5936, 0.9786], ["O", 0.7801, 0.2733, 0.6424], ["O", 0.9391, 0.1419, 0.798], ["O", 0.9115, 0.8471, 0.5716], ["O", 0.7993, 0.9907, 0.6339], ["O", 0.4514, 0.6812, 0.6741], ["O", 0.7361, 0.7807, 0.9017], ["O", 0.119, 0.7098, 0.7817], ["O", 0.4716, 0.7845, 0.5456], ["O", 0.417, 0.602, 0.5988], ["O", 0.461, 0.9646, 0.6896], ["Al", 0.412, 0.3414, 0.665], ["O", 0.8204, 0.4703, 0.6929], ["O", 0.0101, 0.9254, 0.9111], ["O", 0.8882, 0.6197, 0.6269], ["Al", 0.7096, 0.2336, 0.75], ["O", 0.7248, 0.2311, 0.4918], ["O", 0.4715, 0.8032, 0.7487], ["Al", 0.3483, 0.7033, 0.5669], ["O", 0.7169, 0.7789, 0.5002], ["O", 0.952, 0.1495, 0.8769], ["Ga", 0.9087, 0.4362, 0.9155], ["O", 0.3575, 0.4147, 0.4741], ["O", 0.6897, 0.2237, 0.5639], ["O", 0.0573, 0.8746, 0.6304], ["O", 0.0476, 0.4166, 0.6207], ["Al", 0.6088, 0.8499, 0.8812], ["O", 0.3771, 0.1926, 0.6787], ["O", 0.7076, 0.6737, 0.7199], ["O", 0.2503, 0.288, 0.8918], ["O", 0.0656, 0.67, 0.5718], ["O", 0.0644, 0.4787, 0.9022], ["Ga", 0.2308, 0.2155, 0.945], ["O", 0.9201, 0.0392, 0.7146]]}, "definitions": "The barrier for holes is the channel's valence edge less the insulator's, and that for electrons is the insulator's conduction edge less the channel's. By our own rule, the glass's valence edge passes over one filled level for every 20 anions, which in oxides usually puts it 0.2 to 0.7 eV under the highest, and with nitrogen can put it further. Its conduction edge passes over up to as many empty levels that are spread over fewer than ten atoms.", "run_times": ["r²SCAN and HSE06 on the channel's crystal in our DFT code (8 atoms): 46 s on 16 vCPUs (Intel Xeon).", "melt, quench and vibrations of the glass with PET-MAD, 6 runs (125 atoms): 2,249 to 2,821 s each on 4 vCPUs (AMD EPYC).", "r²SCAN relaxation of the glass in our DFT code, 6 runs (125 atoms): 115 to 425 s each on 16 vCPUs (AMD EPYC, Intel Xeon).", "levels of the glass in our DFT code, once with HSE06 and twice with dielectric-dependent PBE0, 6 runs (125 atoms): 427 to 849 s each on 16 vCPUs (AMD EPYC, Intel Xeon).", "melt and quench of the insulator on the channel with PET-MAD, 10 runs (250 atoms): 1,284 to 1,690 s each on 16 vCPUs (AMD EPYC).", "r²SCAN relaxation of the stack in our DFT code, 10 runs (250 atoms): 217 to 850 s each on 16 vCPUs (AMD EPYC, Intel Xeon)."]}